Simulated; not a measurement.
{"formula": "Ag2W2O7", "space_group": "C2/m", "property": "band gap", "method": {"name": "HSE06, without phonons or spin–orbit coupling, but for the values that name the coupling", "program": "dft", "known_error": "In our tests on 25 oxides of early transition metals to which it gave 2 to 4 eV, HSE06 missed the measured gap, mostly an edge of absorption, by 0.4 eV on average, and was usually too wide."}, "notes": ["HSE06's band edges were sought on its k-mesh, at points where the ground state's bands lie at or near their edges, and where its own levels pointed to a narrower gap. So a place that symmetry doesn't fix is usually taken from those bands, and is only rough.", "The change that spin–orbit coupling makes to the gap is from HSE06 made self-consistent with it.", "Coordinates of k are in the reciprocal axes of the conventional cell."], "caution": "The crystal's structure or ground state is in some doubt; see the notes after the results.", "values": {"band_gap_eV": 3.22, "gap_type": "indirect", "valence_top_at": "Γ", "conduction_bottom_at": "near k = (0.57, 0.06, −0.03)", "least_direct_gap_eV": 3.38, "least_direct_gap_at": "near k = (0.5, 0.1, −0.16)", "band_gap_with_spin_orbit_eV": 3.14, "least_direct_gap_with_spin_orbit_eV": 3.29}, "structure": {"cell": {"a": 6.601, "b": 8.959, "c": 6.032, "beta": 101.44}, "sites": [["Ag", "4g", 0, 0.3231, 0], ["W", "4i", 0.2519, 0, 0.3997], ["O", "2c", 0, 0, 0.5], ["O", "4i", 0.4322, 0, 0.6751], ["O", "8j", 0.2252, 0.1632, 0.2349]], "relaxed_in": "r²SCAN", "starting_structure": "a calculated one from the Alexandria database"}, "ground_state": {"method": "r²SCAN", "program": "dft", "energy_above_hull_meV_per_atom": 66, "band_gap_eV": 2.16, "band_gap_with_spin_orbit_eV": 2.07, "magnetic_order": "none"}, "notes_on_the_results": {"notes": ["The remaining notes are on the crystal's structure and ground state.", "The crystal lies 66 meV per atom above another structure of this formula, a measured one (COD 4027815) in space group P-1."]}, "run_times": {"this_property": ["HSE06 single point with band energies, 2 runs (11 atoms): 13 s (3×3×3 k-mesh, bands at 2 k-points) and 23 s (63 k-points, bands at 7 k-points) on 16 vCPUs (Intel Xeon).", "HSE06+SOC single point with band energies (11 atoms, 3×3×3 k-mesh, bands at 2 k-points): 35 s on 16 vCPUs (AMD EPYC).", "Together these used 19 vCPU-minutes."]}}